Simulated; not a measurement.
{"formula": "Mo3Mn3B8", "space_group": "Pmm2", "property": "relaxed structure and formation energy", "method": {"name": "r²SCAN", "program": "dft", "known_error": "On magnetic metals in our tests, it missed measured formation enthalpies by 0.08 eV per atom and volumes by 2% on average. Its competing phases and elements may have used any of our builds. Put on one zero, their energies agreed within 0.13 meV per atom in nine of ten, but about one magnetic run in fifty ended in another state."}, "notes": ["A learned potential took the relaxation's first steps, and DFT finished it. No distortion of lower symmetry was looked for, except any that an order of spins or orbitals brings, so the crystal may be unstable against one.", "The hull is built from a list of measured and predicted phases of these elements, in the same method. Most of those were relaxed by a learned potential and then loosely by DFT, which in a few left the potential's cell as it was.", "In our tests the cohesive energies of 22 transition metals missed by 0.4 eV per atom on average, and a compound carries its elements' errors in proportion.", "The states at the Fermi level are averaged over about 0.1 eV.", "A label such as Mo1 counts that element's sites, in the structure's order.", "The formation energy is relative to bcc Mo, antiferromagnetic δ-Mn (lower in r²SCAN than its usual form) and α-rhombohedral B.", "Our list of phases has no other structure of this formula, so none was compared.", "The relaxed crystal is itself among the listed phases, one from the Materials Project.", "r²SCAN can give a metal moments that are too large, or that the real one lacks, and can choose the wrong order."], "caution": "Some of these results are doubtful; see the notes after them.", "values": {"formation_energy_eV_per_atom": -0.443, "energy_above_hull_meV_per_atom": 26, "cohesive_energy_eV_per_atom": 5.88, "band_gap_eV": 0.0, "states_at_fermi_level_per_eV_per_atom": 0.34, "unenhanced_sommerfeld_coefficient_mJ_per_K2_per_mol_of_atoms": 0.8, "density_g_per_cm3": 7.21, "volume_Å3_per_atom": 8.87, "magnetic_order": "antiferromagnetic", "kind_of_order_is_decided_in_this_method": false, "net_moment_μB_per_formula_unit": 0.0, "dimensions_of_bonding": 3, "is_polar": true, "nearest_neighbours_Å": {"B–B": 1.79, "Mn–B": 2.15, "Mo–B": 2.27}, "neighbours": {"Mo1": "7 B (6 at 2.27 and 1 at 2.31 Å), 4 Mn at 2.81 Å and 6 Mo (2 at 2.96, 2 at 3.03 and 2 at 3.11 Å)", "Mo2": "12 B at 2.35 to 2.44 Å, 4 Mn (2 at 2.83 and 2 at 2.84 Å) and 4 Mo (2 at 3.03 and 2 at 3.11 Å)", "Mo3": "12 B at 2.35 to 2.45 Å, 2 Mn at 2.87 Å and 6 Mo (2 at 2.96, 2 at 3.03 and 2 at 3.11 Å)", "Mn1 and Mn3": "7 B at 2.15 to 2.24 Å, 8 Mn at 2.71 to 3.11 Å and 2 Mo at 2.84 to 2.87 Å", "Mn2": "7 B (2 at 2.15, 4 at 2.23 and 1 at 2.43 Å), 6 Mo (4 at 2.81 and 2 at 2.83 Å) and 4 Mn (2 at 3.03 and 2 at 3.11 Å)", "B1": "2 B at 1.79 Å (115° apart), 4 Mn at 2.23 Å and 3 Mo (1 at 2.31 and 2 at 2.43 Å)", "B2 and B7": "2 B at 1.79 Å (116° apart), 5 Mn at 2.15 to 2.24 Å and 2 Mo at 2.44 Å", "B3, B5 and B6": "3 B at 1.79 to 1.83 Å, 2 Mn at 2.15 to 2.16 Å and 4 Mo at 2.35 to 2.36 Å", "B4": "3 B (2 at 1.81 and 1 at 1.82 Å) and 6 Mo (2 at 2.27 and 4 at 2.35 Å)", "B8": "2 B at 1.81 Å (113° apart), 6 Mo (4 at 2.27 and 2 at 2.45 Å) and 1 Mn at 2.43 Å"}, "lowest_mixture_of_other_formulas": [{"formula": "MnB", "space_group": "Pnma", "share_of_atoms": 0.429, "formation_energy_eV_per_atom": -0.468, "structure_is_from": "the Materials Project"}, {"formula": "MoB2", "space_group": "R-3m", "share_of_atoms": 0.429, "formation_energy_eV_per_atom": -0.449, "structure_is_from": "the Materials Project"}, {"formula": "MoB", "space_group": "I4_1/amd", "share_of_atoms": 0.143, "formation_energy_eV_per_atom": -0.525, "structure_is_from": "the Materials Project"}], "energy_above_that_mixture_meV_per_atom": 26}, "structure": {"cell": {"a": 3.027, "b": 3.113, "c": 13.175}, "sites": [["Mo", "1a", 0, 0, 0], ["Mo", "1b", 0, 0.5, 0.3168], ["Mo", "1c", 0.5, 0, 0.8072], ["Mn", "1a", 0, 0, 0.6225], ["Mn", "1d", 0.5, 0.5, 0.135], ["Mn", "1d", 0.5, 0.5, 0.4993], ["B", "1a", 0, 0, 0.1752], ["B", "1a", 0, 0, 0.4592], ["B", "1b", 0, 0.5, 0.7364], ["B", "1b", 0, 0.5, 0.8748], ["B", "1c", 0.5, 0, 0.2479], ["B", "1c", 0.5, 0, 0.3868], ["B", "1d", 0.5, 0.5, 0.6645], ["B", "1d", 0.5, 0.5, 0.9504]], "relaxed_in": "r²SCAN", "before_relaxation": {"source": "a calculated one from the Materials Project", "space_group": "Pmm2", "cell": {"a": 3.046, "b": 3.125, "c": 13.188}, "sites": [["Mo", "1a", 0, 0, 0], ["Mo", "1b", 0, 0.5, 0.3179], ["Mo", "1c", 0.5, 0, 0.8044], ["Mn", "1a", 0, 0, 0.6222], ["Mn", "1d", 0.5, 0.5, 0.1355], ["Mn", "1d", 0.5, 0.5, 0.4987], ["B", "1a", 0, 0, 0.175], ["B", "1a", 0, 0, 0.4613], ["B", "1b", 0, 0.5, 0.734], ["B", "1b", 0, 0.5, 0.8731], ["B", "1c", 0.5, 0, 0.248], ["B", "1c", 0.5, 0, 0.3872], ["B", "1d", 0.5, 0.5, 0.6608], ["B", "1d", 0.5, 0.5, 0.9494]]}}, "notes_on_the_results": {"notes": ["The magnetic order is undecided, since the lowest states are too close to rank with confidence."]}, "run_times": {"relaxation_and_ground_state": ["The learned potential PET-OMat, first guess at the structure, which DFT may not use (14 atoms): 11 s on 4 vCPUs (AMD EPYC).", "r²SCAN single point, 15 runs (14 atoms): from 15 s (252 k-points, light settings) to 78 s (702 k-points, spin-polarised) on 4 vCPUs, summing to 7.8 min.", "r²SCAN single point, 14 runs (spin-polarised): from 19 s (28 atoms, 126 k-points, light settings) to 57 s (28 atoms, 364 k-points) on 16 vCPUs (AMD EPYC), summing to 5.8 min.", "r²SCAN relaxation, 4 runs (spin-polarised): from 22 s (14 atoms, 288 k-points, 6 steps) to 83 s (28 atoms, 364 k-points, 4 steps) on 16 vCPUs, summing to 3.2 min.", "r²SCAN single point with band energies (28 atoms, 364 k-points, bands at 190 k-points, spin-polarised): 76 s on 16 vCPUs (AMD EPYC).", "Together these used 3.3 vCPU-hours."]}}